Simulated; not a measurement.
{"series": "Core levels after adsorption of Hf(OMe)4 on TiN(111)", "what_changes": "how the surface is ended", "about": "These values are gathered from the members' own records, and the series may have further members that aren't given here. A pair of members is compared in the methods that have both. The methods disagree on it if two put it in opposite orders, each by more than any stated margin, and it's otherwise too close to tell if one is within that margin. Signs are counted likewise. A percentage is null where the mean size is within the margin. Agreement between methods doesn't show that they're right.", "quantities": [{"quantity": "Hf 4f7/2 binding energy from the Fermi level, in eV", "methods_and_checks": ["Plane-wave PAW DFT in VASP 6.6.1, as the difference of total energies with and without a core hole, corrected on a surface for the hole's periodic images. Each functional takes the same structure, which r²SCAN+rVV10 in our DFT code relaxed, mostly from a learned potential's proposal. Each element's binding energies are tied to one measured line, so the functionals' agreement on their size shows little, and it's their changes between members that test them. The runs have a frozen core, and on our test molecules r²SCAN's 2p shifts of Al, Si, P and S were on average 6 to 7% larger than all-electron PySCF's, by up to 0.6 eV, and some metals' were off by as large a share or more. A small shift whose initial- and final-state parts nearly cancel can be off by a larger one. A member with unlike atoms of an element gives the sort that its note names. Unless the quantity names an element, that atom can be of another element from one member to the next, as the one that binds comes first. Outside metals each face has its own zero, its vacuum level, so a change of binding energy between faces includes that of their potentials, and spectra wouldn't show it as it stands. Members can differ in their site and coverage, and their own records have the known errors."], "members": [{"member": "TiN(111), with a full layer of NH in the places of the next N", "note": "4f7/2 of Hf in Hf(OMe)4, bonded to 4 O, and to 3 N of the surface; its sort is unchecked against measurements", "r²SCAN": 15.94, "RPBE": 15.66, "PBEsol": 15.54}, {"member": "TiN(111), with a full layer of O in the places of the next N, and H on one O in three", "note": "4f7/2 of Hf in Hf(OMe)4, bonded to 4 O, and to O of the surface; its own record has a doubt; its sort is unchecked against measurements. With a hole in every cell the work function is under 2 eV, so the species probably draws too many electrons.", "r²SCAN": 17.0, "RPBE": 16.78, "PBEsol": 16.62}], "agreement": {"margin": 0.1, "all methods": {"on_each_member's_sign": {"agree": 2, "disagree": 0}, "on_each_pair's_order": {"agree": 1, "disagree": 0}}, "RPBE against r²SCAN": {"on_each_member's_sign": {"agree": 2, "disagree": 0}, "on_each_pair's_order": {"agree": 1, "disagree": 0}, "mean_difference": -0.25, "mean_absolute_difference_as_percent_of_the_mean_size": 1.5, "mean_absolute_difference_in_changes_between_members_as_percent_of_their_mean_size": 5.7}, "PBEsol against r²SCAN": {"on_each_member's_sign": {"agree": 2, "disagree": 0}, "on_each_pair's_order": {"agree": 1, "disagree": 0}, "mean_difference": -0.39, "mean_absolute_difference_as_percent_of_the_mean_size": 2.4, "mean_absolute_difference_in_changes_between_members_as_percent_of_their_mean_size": 1.9}}}, {"quantity": "shift from free Hf(OMe)4's Hf bonded to 4 O, in eV", "methods_and_checks": ["Plane-wave PAW DFT in VASP 6.6.1, as the difference of total energies with and without a core hole, corrected on a surface for the hole's periodic images. Each functional takes the same structure, which r²SCAN+rVV10 in our DFT code relaxed, mostly from a learned potential's proposal. Each element's binding energies are tied to one measured line, so the functionals' agreement on their size shows little, and it's their changes between members that test them. The runs have a frozen core, and on our test molecules r²SCAN's 2p shifts of Al, Si, P and S were on average 6 to 7% larger than all-electron PySCF's, by up to 0.6 eV, and some metals' were off by as large a share or more. A small shift whose initial- and final-state parts nearly cancel can be off by a larger one. A member with unlike atoms of an element gives the sort that its note names. Unless the quantity names an element, that atom can be of another element from one member to the next, as the one that binds comes first. Outside metals each face has its own zero, its vacuum level, so a change of binding energy between faces includes that of their potentials, and spectra wouldn't show it as it stands. Members can differ in their site and coverage, and their own records have the known errors."], "members": [{"member": "TiN(111), with a full layer of NH in the places of the next N", "note": "4f7/2 of Hf in Hf(OMe)4, bonded to 4 O, and to 3 N of the surface; counted from free Hf(OMe)4's Hf bonded to 4 O; its sort is unchecked against measurements", "r²SCAN": -3.16, "RPBE": -3.2, "PBEsol": -3.12}, {"member": "TiN(111), with a full layer of O in the places of the next N, and H on one O in three", "note": "4f7/2 of Hf in Hf(OMe)4, bonded to 4 O, and to O of the surface; counted from free Hf(OMe)4's Hf bonded to 4 O; its own record has a doubt; its sort is unchecked against measurements. With a hole in every cell the work function is under 2 eV, so the species probably draws too many electrons.", "r²SCAN": -1.04, "RPBE": -1.12, "PBEsol": -1.03}], "agreement": {"margin": 0.1, "all methods": {"on_each_member's_sign": {"agree": 2, "disagree": 0}, "on_each_pair's_order": {"agree": 1, "disagree": 0}}, "RPBE against r²SCAN": {"on_each_member's_sign": {"agree": 2, "disagree": 0}, "on_each_pair's_order": {"agree": 1, "disagree": 0}, "mean_difference": -0.06, "mean_absolute_difference_as_percent_of_the_mean_size": 2.9, "mean_absolute_difference_in_changes_between_members_as_percent_of_their_mean_size": 1.9}, "PBEsol against r²SCAN": {"on_each_member's_sign": {"agree": 2, "disagree": 0}, "on_each_pair's_order": {"agree": 1, "disagree": 0}, "mean_difference": 0.025, "mean_absolute_difference_as_percent_of_the_mean_size": 1.2, "mean_absolute_difference_in_changes_between_members_as_percent_of_their_mean_size": 1.4}}}, {"quantity": "O 1s binding energy from the Fermi level, in eV", "methods_and_checks": ["Plane-wave PAW DFT in VASP 6.6.1, as the difference of total energies with and without a core hole, corrected on a surface for the hole's periodic images. Each functional takes the same structure, which r²SCAN+rVV10 in our DFT code relaxed, mostly from a learned potential's proposal. Each element's binding energies are tied to one measured line, so the functionals' agreement on their size shows little, and it's their changes between members that test them. The runs have a frozen core, and on our test molecules r²SCAN's 2p shifts of Al, Si, P and S were on average 6 to 7% larger than all-electron PySCF's, by up to 0.6 eV, and some metals' were off by as large a share or more. A small shift whose initial- and final-state parts nearly cancel can be off by a larger one. A member with unlike atoms of an element gives the sort that its note names. Unless the quantity names an element, that atom can be of another element from one member to the next, as the one that binds comes first. Outside metals each face has its own zero, its vacuum level, so a change of binding energy between faces includes that of their potentials, and spectra wouldn't show it as it stands. Members can differ in their site and coverage, and their own records have the known errors."], "members": [{"member": "TiN(111), with a full layer of NH in the places of the next N", "note": "1s of O in Hf(OMe)4, bonded to C and Hf; its own record has a doubt; its sort is unchecked against measurements. With a hole in every cell the work function is under 2 eV, so the species probably draws too many electrons.", "r²SCAN": 530.67, "RPBE": 530.59, "PBEsol": 530.79}, {"member": "TiN(111), with a full layer of O in the places of the next N, and H on one O in three", "note": "1s of O in Hf(OMe)4, bonded to C and Hf; its own record has a doubt; its sort is unchecked against measurements. With a hole in every cell the work function is under 2 eV, so the species probably draws too many electrons.", "r²SCAN": 532.74, "RPBE": 532.68, "PBEsol": 532.77}], "agreement": {"margin": 0.1, "all methods": {"on_each_member's_sign": {"agree": 2, "disagree": 0}, "on_each_pair's_order": {"agree": 1, "disagree": 0}}, "RPBE against r²SCAN": {"on_each_member's_sign": {"agree": 2, "disagree": 0}, "on_each_pair's_order": {"agree": 1, "disagree": 0}, "mean_difference": -0.07, "mean_absolute_difference_as_percent_of_the_mean_size": 0.0, "mean_absolute_difference_in_changes_between_members_as_percent_of_their_mean_size": 1.0}, "PBEsol against r²SCAN": {"on_each_member's_sign": {"agree": 2, "disagree": 0}, "on_each_pair's_order": {"agree": 1, "disagree": 0}, "mean_difference": 0.075, "mean_absolute_difference_as_percent_of_the_mean_size": 0.0, "mean_absolute_difference_in_changes_between_members_as_percent_of_their_mean_size": 4.3}}}, {"quantity": "shift from free Hf(OMe)4's O bonded to C and Hf, in eV", "methods_and_checks": ["Plane-wave PAW DFT in VASP 6.6.1, as the difference of total energies with and without a core hole, corrected on a surface for the hole's periodic images. Each functional takes the same structure, which r²SCAN+rVV10 in our DFT code relaxed, mostly from a learned potential's proposal. Each element's binding energies are tied to one measured line, so the functionals' agreement on their size shows little, and it's their changes between members that test them. The runs have a frozen core, and on our test molecules r²SCAN's 2p shifts of Al, Si, P and S were on average 6 to 7% larger than all-electron PySCF's, by up to 0.6 eV, and some metals' were off by as large a share or more. A small shift whose initial- and final-state parts nearly cancel can be off by a larger one. A member with unlike atoms of an element gives the sort that its note names. Unless the quantity names an element, that atom can be of another element from one member to the next, as the one that binds comes first. Outside metals each face has its own zero, its vacuum level, so a change of binding energy between faces includes that of their potentials, and spectra wouldn't show it as it stands. Members can differ in their site and coverage, and their own records have the known errors."], "members": [{"member": "TiN(111), with a full layer of NH in the places of the next N", "note": "1s of O in Hf(OMe)4, bonded to C and Hf; counted from free Hf(OMe)4's O bonded to C and Hf; its own record has a doubt; its sort is unchecked against measurements. With a hole in every cell the work function is under 2 eV, so the species probably draws too many electrons.", "r²SCAN": -3.78, "RPBE": -3.8, "PBEsol": -3.67}, {"member": "TiN(111), with a full layer of O in the places of the next N, and H on one O in three", "note": "1s of O in Hf(OMe)4, bonded to C and Hf; counted from free Hf(OMe)4's O bonded to C and Hf; its own record has a doubt; its sort is unchecked against measurements. With a hole in every cell the work function is under 2 eV, so the species probably draws too many electrons.", "r²SCAN": -0.67, "RPBE": -0.75, "PBEsol": -0.67}], "agreement": {"margin": 0.1, "all methods": {"on_each_member's_sign": {"agree": 2, "disagree": 0}, "on_each_pair's_order": {"agree": 1, "disagree": 0}}, "RPBE against r²SCAN": {"on_each_member's_sign": {"agree": 2, "disagree": 0}, "on_each_pair's_order": {"agree": 1, "disagree": 0}, "mean_difference": -0.05, "mean_absolute_difference_as_percent_of_the_mean_size": 2.2, "mean_absolute_difference_in_changes_between_members_as_percent_of_their_mean_size": 1.9}, "PBEsol against r²SCAN": {"on_each_member's_sign": {"agree": 2, "disagree": 0}, "on_each_pair's_order": {"agree": 1, "disagree": 0}, "mean_difference": 0.055, "mean_absolute_difference_as_percent_of_the_mean_size": 2.5, "mean_absolute_difference_in_changes_between_members_as_percent_of_their_mean_size": 3.5}}}, {"quantity": "C 1s binding energy from the Fermi level, in eV", "methods_and_checks": ["Plane-wave PAW DFT in VASP 6.6.1, as the difference of total energies with and without a core hole, corrected on a surface for the hole's periodic images. Each functional takes the same structure, which r²SCAN+rVV10 in our DFT code relaxed, mostly from a learned potential's proposal. Each element's binding energies are tied to one measured line, so the functionals' agreement on their size shows little, and it's their changes between members that test them. The runs have a frozen core, and on our test molecules r²SCAN's 2p shifts of Al, Si, P and S were on average 6 to 7% larger than all-electron PySCF's, by up to 0.6 eV, and some metals' were off by as large a share or more. A small shift whose initial- and final-state parts nearly cancel can be off by a larger one. A member with unlike atoms of an element gives the sort that its note names. Unless the quantity names an element, that atom can be of another element from one member to the next, as the one that binds comes first. Outside metals each face has its own zero, its vacuum level, so a change of binding energy between faces includes that of their potentials, and spectra wouldn't show it as it stands. Members can differ in their site and coverage, and their own records have the known errors."], "members": [{"member": "TiN(111), with a full layer of NH in the places of the next N", "note": "1s of C in Hf(OMe)4, bonded to 3 H and O; its own record has a doubt; its sort is unchecked against measurements. With a hole in every cell the work function is under 2 eV, so the species probably draws too many electrons.", "r²SCAN": 286.28, "RPBE": 286.2, "PBEsol": 286.19}, {"member": "TiN(111), with a full layer of O in the places of the next N, and H on one O in three", "note": "1s of C in Hf(OMe)4, bonded to 3 H and O; its own record has a doubt; its sort is unchecked against measurements. With a hole in every cell the work function is under 2 eV, so the species probably draws too many electrons.", "r²SCAN": 287.65, "RPBE": 287.45, "PBEsol": 287.45}], "agreement": {"margin": 0.1, "all methods": {"on_each_member's_sign": {"agree": 2, "disagree": 0}, "on_each_pair's_order": {"agree": 1, "disagree": 0}}, "RPBE against r²SCAN": {"on_each_member's_sign": {"agree": 2, "disagree": 0}, "on_each_pair's_order": {"agree": 1, "disagree": 0}, "mean_difference": -0.14, "mean_absolute_difference_as_percent_of_the_mean_size": 0.0, "mean_absolute_difference_in_changes_between_members_as_percent_of_their_mean_size": 8.8}, "PBEsol against r²SCAN": {"on_each_member's_sign": {"agree": 2, "disagree": 0}, "on_each_pair's_order": {"agree": 1, "disagree": 0}, "mean_difference": -0.145, "mean_absolute_difference_as_percent_of_the_mean_size": 0.1, "mean_absolute_difference_in_changes_between_members_as_percent_of_their_mean_size": 8.0}}}, {"quantity": "shift from free Hf(OMe)4's C bonded to 3 H and O, in eV", "methods_and_checks": ["Plane-wave PAW DFT in VASP 6.6.1, as the difference of total energies with and without a core hole, corrected on a surface for the hole's periodic images. Each functional takes the same structure, which r²SCAN+rVV10 in our DFT code relaxed, mostly from a learned potential's proposal. Each element's binding energies are tied to one measured line, so the functionals' agreement on their size shows little, and it's their changes between members that test them. The runs have a frozen core, and on our test molecules r²SCAN's 2p shifts of Al, Si, P and S were on average 6 to 7% larger than all-electron PySCF's, by up to 0.6 eV, and some metals' were off by as large a share or more. A small shift whose initial- and final-state parts nearly cancel can be off by a larger one. A member with unlike atoms of an element gives the sort that its note names. Unless the quantity names an element, that atom can be of another element from one member to the next, as the one that binds comes first. Outside metals each face has its own zero, its vacuum level, so a change of binding energy between faces includes that of their potentials, and spectra wouldn't show it as it stands. Members can differ in their site and coverage, and their own records have the known errors."], "members": [{"member": "TiN(111), with a full layer of NH in the places of the next N", "note": "1s of C in Hf(OMe)4, bonded to 3 H and O; counted from free Hf(OMe)4's C bonded to 3 H and O; its own record has a doubt; its sort is unchecked against measurements. With a hole in every cell the work function is under 2 eV, so the species probably draws too many electrons.", "r²SCAN": -3.26, "RPBE": -3.29, "PBEsol": -3.2}, {"member": "TiN(111), with a full layer of O in the places of the next N, and H on one O in three", "note": "1s of C in Hf(OMe)4, bonded to 3 H and O; counted from free Hf(OMe)4's C bonded to 3 H and O; its own record has a doubt; its sort is unchecked against measurements. With a hole in every cell the work function is under 2 eV, so the species probably draws too many electrons.", "r²SCAN": -0.85, "RPBE": -1.08, "PBEsol": -0.93}], "agreement": {"margin": 0.1, "all methods": {"on_each_member's_sign": {"agree": 2, "disagree": 0}, "on_each_pair's_order": {"agree": 1, "disagree": 0}}, "RPBE against r²SCAN": {"on_each_member's_sign": {"agree": 2, "disagree": 0}, "on_each_pair's_order": {"agree": 1, "disagree": 0}, "mean_difference": -0.13, "mean_absolute_difference_as_percent_of_the_mean_size": 6.3, "mean_absolute_difference_in_changes_between_members_as_percent_of_their_mean_size": 8.3}, "PBEsol against r²SCAN": {"on_each_member's_sign": {"agree": 2, "disagree": 0}, "on_each_pair's_order": {"agree": 1, "disagree": 0}, "mean_difference": -0.01, "mean_absolute_difference_as_percent_of_the_mean_size": 3.4, "mean_absolute_difference_in_changes_between_members_as_percent_of_their_mean_size": 5.8}}}]}